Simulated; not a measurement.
{"formula": "Na4MnPu3S8", "space_group": "R-3m", "property": "orbital make-up of the electronic states", "method": {"name": "r²SCAN, with Löwdin's projections of the states", "program": "our DFT code", "known_error": "In our tests on 61 crystals, our DFT code and VASP agreed within 0.05 eV on a centre and 1 point on a share nine times in ten, but another choice of orbitals often changes a share by 10 to 60% of itself, and typically moves a centre by 0.1 eV, or by 0.3 for an early metal's d and 0.7 for a metal's p."}, "notes": ["Our DFT code projects the states on free atoms' orbitals, made orthogonal by Löwdin's method, and our own script averages over energy, so counts and shares are approximate.", "A shell's centre is the mean energy of the middle 80% of its filled states, over all its element's atoms, and its marks are the means around their 10% and 90% points. Its count includes its share of the bonds, so a formally empty shell has one too.", "Energies are from the Fermi level, and states are counted down to −12 eV, or −17 for Pu 6d and S 3p. A shell may have gaps between its marks, so its centre is a mean and needn't be a level. Weight in a distant band can pull a mark far out, and the centre too.", "In reality the 5f states of Pu are much changed by spin–orbit coupling and by correlation, which are left out, so their figures are only a rough guide.", "Densities of states are of both spins, and are converged to about 5%, except beside narrow peaks and in dips. Those at the Fermi level are averaged over about 0.1 eV, so beside a steep edge they take in its tail.", "The rest of the states lies in shells that aren't named, such as most elements' outer s, or in no orbital, as between the atoms. Most metals' empty p shells aren't projected on, so their neighbours' counts and shares take in part of that weight.", "The d shell of Pu is wide enough to take in part of the neighbours' states, so its weight in the filled states and at the Fermi level can be too high.", "The remaining notes are on the crystal's structure and ground state.", "A partly filled 5f shell has several states in r²SCAN, and a calculation can end in one that is up to 0.1 eV per atom above the lowest, with another gap and another ranking of the magnetic orders.", "Without a U, r²SCAN can turn an insulating sulfide or selenide with moments into a metal, as r²SCAN did GaV₄S₈ in our tests, though most such metals had no gap in HSE06 either.", "r²SCAN can give a metal moments that are too large, or that the real one lacks, and can choose the wrong order."], "caution": "The crystal's structure or ground state is in some doubt; see the notes after the results.", "structure": {"cell": {"a": 7.969, "c": 19.742}, "sites": [["Na", "3a", 0, 0, 0], ["Na", "9e", 0.5, 0, 0], ["Mn", "3b", 0, 0, 0.5], ["Pu", "9d", 0.5, 0, 0.5], ["S", "6c", 0, 0, 0.245], ["S", "18h", 0.1623, 0.8377, 0.5744]], "relaxed_in": "r²SCAN", "starting_structure": "a calculated one from the Alexandria database"}, "values": {"filled_shells": {"Mn 3d": {"electrons_per_atom": 5.3, "centre_eV": -3.03, "lower_mark_eV": -4.0, "upper_mark_eV": -1.2}, "Pu 6d": {"electrons_per_atom": 2.2, "centre_eV": null, "lower_mark_eV": null, "upper_mark_eV": -2.3}, "Pu 5f": {"electrons_per_atom": 5.2, "centre_eV": -1.32, "lower_mark_eV": -2.6, "upper_mark_eV": -0.4}, "S 3p": {"electrons_per_atom": 4.8, "centre_eV": -2.89, "lower_mark_eV": -4.2, "upper_mark_eV": -1.6}}, "states_at_the_fermi_level_per_eV_per_atom": 0.5, "mean_states_per_eV_per_atom_in_ranges_from_the_fermi_level": {"−1.5 to 0 eV": 0.67, "−0.3 to 0 eV": 0.4, "0 to 0.3 eV": 0.19, "0 to 1.5 eV": 0.29}, "shares_at_the_fermi_level_percent": {"Pu 5f": 95, "S 3p": 3, "Pu 6d": 1, "the rest": 1}, "states_at_the_fermi_level_per_eV_per_atom_of_its_element": {"Mn 3d": 0.005, "Pu 6d": 0.032, "Pu 5f": 2.53, "S 3p": 0.027}}, "ground_state": {"method": "r²SCAN", "program": "our DFT code", "energy_above_hull_meV_per_atom": 6, "magnetic_order": "ferrimagnetic", "kind_of_order_is_decided_in_this_method": false}, "notes_on_the_results": {"notes": ["Part of Pu 6d lies far down, among the s bands, which pull its lower mark down to −12.7 eV, and can pull its centre too, which comes out at −5.17 eV, so neither is given as a value.", "Within 1.5 eV of the Fermi level the density of states, per eV and atom and averaged over about 0.1 eV, is highest (1.26) at −1.15 eV. It stays above half of that from −1.48 to −0.68 eV. Within 1.5 eV of the Fermi level it is lowest (0.005) at +1.20 eV.", "The remaining notes are on the crystal's structure and ground state.", "The ground state's moments on plutonium are the spins alone, without the orbital moments that spin–orbit coupling brings. The real moments on plutonium, and their order, may be quite different, or they may vanish.", "The magnetic order is undecided, since the lowest states are too close to rank with confidence.", "The Mn ions lie on a symmetry axis and, by a rough count from the net moment, may have their d level partly filled. Uniform strains that split it led to no clearly lower state, but no run started from a Jahn–Teller distortion that alternates from ion to ion. So r²SCAN could have missed a gap that needs such a distortion, or an order of the orbitals or charges.", "The ground state's Fermi level lies less than 0.1 eV below a gap of about 0.4 eV, with 1 hole between them for every 16 atoms. r²SCAN puts the filled 5f levels of plutonium too high and the empty ones too low, which can close a gap, and then makes its magnetic order unreliable.", "Spin–orbit coupling takes the ground state's density of states at the Fermi level from 0.50 to 0.61 per eV per atom."]}, "run_times": {"this_property": ["Our DFT code, r²SCAN single point with density of states (16 atoms, 6×6×6 k-mesh, 10×10×10 k-mesh for the density of states, spin-polarised): 1.9 min on 16 vCPUs (Intel Xeon)."]}}